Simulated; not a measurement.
{"material": "amorphous Zn₆₄Sn₂₉Ga₇ oxide", "nominal_atomic_percent": {"Ga": 3.01, "O": 56.99, "Sn": 12.47, "Zn": 27.53}, "how_its_cells_were_made": "The learned potential PET-MAD-S 1.6 cooled 6 melts of about 100 atoms (starting temperature 3200 to 3700 K) at 69 to 82 K/ps, with its pressure corrected to DFT's, to 45% of their starting temperature, and then to 300 K in a few ps. VASP, in r²SCAN+rVV10 without spin, then relaxed each glass's atoms and volume at 0 K. Springs kept the hot anions from pairing. So fast a quench leaves more disorder than a real glass has, and the composition may really crystallise or unmix.", "cell": "Number 1 of 6. One cell's values scatter about the glass's.", "atoms_in_the_cell": {"Ga": 4, "O": 57, "Sn": 12, "Zn": 27}, "structure": {"method": "A learned potential's quench, last relaxed in r²SCAN+rVV10 by our DFT code.", "cubic_cell_side_angstrom": 10.621, "positions_angstrom": {"Ga": [[7.25, 1.27, 7.79], [4.37, 8.39, 10.05], [7.66, 7.67, 3.92], [9.74, 6.31, 9.57]], "O": [[9.2, 2.24, 0.71], [10.38, 7.97, 10.44], [8.61, 9.86, 0.82], [8.14, 6.69, 2.28], [2.62, 4.51, 4.17], [2.74, 9.14, 9.37], [8.63, 5.18, 8.53], [1.92, 2.0, 3.34], [2.16, 4.82, 1.57], [2.86, 6.3, 6.54], [7.69, 2.96, 2.76], [8.34, 6.55, 5.25], [9.81, 9.55, 6.01], [3.31, 3.49, 6.97], [1.14, 5.91, 9.09], [0.57, 6.75, 4.96], [0.25, 0.09, 9.02], [0.29, 4.17, 6.16], [10.16, 4.95, 0.35], [0.57, 3.25, 8.65], [3.89, 10.11, 2.86], [5.45, 3.44, 5.24], [7.85, 10.15, 8.4], [5.34, 6.13, 5.06], [7.91, 7.09, 10.23], [7.19, 1.02, 5.97], [2.75, 0.91, 8.14], [3.31, 7.65, 0.88], [6.0, 8.13, 3.09], [8.24, 3.78, 5.78], [9.83, 0.97, 3.14], [6.76, 1.16, 0.49], [5.06, 8.85, 8.2], [4.72, 2.5, 2.09], [10.46, 4.39, 3.34], [6.31, 4.06, 10.32], [1.44, 10.22, 1.19], [4.21, 0.47, 5.64], [5.32, 5.52, 1.9], [3.9, 1.01, 10.54], [3.33, 4.17, 9.94], [5.24, 6.73, 10.1], [1.83, 9.02, 6.96], [1.29, 2.13, 0.28], [2.89, 7.16, 3.52], [8.94, 8.92, 3.38], [1.09, 1.32, 5.85], [8.55, 2.29, 8.53], [5.97, 5.83, 7.48], [1.6, 9.47, 4.09], [6.74, 8.75, 5.47], [5.53, 9.38, 0.5], [6.45, 0.38, 3.1], [10.07, 7.64, 8.05], [5.58, 1.82, 8.26], [4.09, 8.61, 5.59], [0.64, 7.49, 2.25]], "Sn": [[5.04, 0.59, 1.5], [6.79, 5.72, 9.25], [2.32, 8.74, 2.21], [3.63, 9.92, 7.34], [3.97, 4.8, 5.65], [1.35, 4.19, 10.32], [1.3, 5.79, 3.16], [5.36, 9.72, 4.31], [8.2, 0.95, 2.0], [2.08, 0.38, 10.03], [2.2, 7.85, 5.36], [9.42, 8.1, 1.56]], "Zn": [[0.88, 3.0, 4.68], [7.99, 9.89, 6.31], [7.04, 9.94, 10.13], [6.47, 7.12, 1.2], [0.73, 1.33, 1.98], [9.52, 5.01, 4.93], [10.28, 10.05, 4.21], [9.3, 3.96, 1.81], [9.49, 9.24, 9.15], [1.32, 7.87, 8.94], [6.13, 3.81, 1.92], [4.75, 6.63, 3.31], [3.88, 5.64, 0.53], [1.41, 5.22, 7.3], [4.79, 2.16, 6.53], [5.51, 7.55, 6.67], [7.64, 2.75, 10.2], [3.12, 3.33, 2.58], [7.2, 2.54, 4.68], [9.74, 7.55, 6.2], [6.9, 5.13, 5.92], [1.74, 2.44, 7.32], [9.4, 3.73, 7.44], [10.16, 1.83, 9.64], [2.49, 0.61, 4.54], [4.55, 2.75, 9.62], [0.48, 10.54, 7.05]]}}, "density": {"method": "The volume that VASP's r²SCAN+rVV10 gave after the learned potential's quench.", "known_error": "It was 4% from the measured density (root mean square) in 45 oxide glasses and dense films.", "g_per_cm3": 6.07}, "thermal_conductivity": {"method": "Calculated by the harmonic theory of Allen and Feldman, in r²SCAN+rVV10 without spin, by our plane-wave PAW DFT code. That relaxed the cell's atoms again at its volume, to 0.003 eV/Å, and found its force constants by perturbation theory, at 500 eV and Γ. They were interpolated to 4×4×4 wavevectors, with the long-ranged forces of the Born charges. A mode's diffusivity sums its couplings to the others by the heat flux, and we gave that sum's delta function a Gaussian's standard deviation of 0.99 meV, which is four spacings of the lower half of the modes. The modes have Bose–Einstein statistics, and the structure is frozen at every temperature. Anharmonicity, the long free paths of sound waves, any electrons' heat and a film's interfaces are left out.", "known_error": "It usually reads low, and it failed its check on films. For about 55 bulk oxide glasses at room temperature, it gave a median 0.8 of the measured value, and 0.65 to 1.1 for eight in ten. About a quarter of those were measured as diffusivities, which we multiplied by our own heat capacities. For 19 oxide and nitride films the median was 0.8 too, but that range was 0.5 to 1.6, and it predicted the changes between one laboratory's films no better than assuming none. In–Zn and In–Ga–Zn oxides read 0.45 to 0.75, and no oxide of Hf or Zr could be checked. Other temperatures are nearly unchecked, and the cold values can be much lower still, as Si₃N₄'s was at 100 K.", "at_300_k_w_per_m_k": 0.844, "along_x_y_and_z_at_300_k_w_per_m_k": [0.873, 0.794, 0.865], "by_temperature_w_per_m_k": {"100 K": 0.475, "150 K": 0.624, "200 K": 0.726, "250 K": 0.796, "300 K": 0.844, "400 K": 0.902, "500 K": 0.933, "600 K": 0.951}}, "dielectric_response": {"method": "Perturbation theory in r²SCAN+rVV10 by our DFT code, on a shifted 2×2×2 mesh, with the ions' part from the harmonic modes at Γ. One soft mode can dominate that part in a cell.", "known_error": "These weren't themselves checked against measurements. In 356 oxide cells both constants were a median 2% above those of a method in VASP, whose static constant erred by about 25% against measured oxides. That one was 1.6 to 1.8 times too high for five of nine films with much La or Zr, and only 0.4 to 0.6 of the four highest measured constants, those of Nb₂O₅, SrTa₂O₆, LaLuO₃ and a bismuth borate.", "electronic_dielectric_constant": 4.22, "static_dielectric_constant": 15.2, "mean_born_charges_e": {"Ga": 2.97, "O": -2.07, "Sn": 3.99, "Zn": 2.17}}, "run_times": ["r²SCAN+rVV10 relaxation, perturbation theory with a field and Allen–Feldman sums in our DFT code (100 atoms): 671 s on 16 vCPUs (AMD EPYC)."]}